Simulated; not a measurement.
{"formula": "Ba5Si2N6", "space_group": "C2/m", "property": "Bader charges", "method": {"name": "r²SCAN, with Bader's analysis of the density", "program": "our DFT code", "known_error": "In our tests on over 100 crystals, our DFT code's and VASP's mean charges of an element differed by 0.01 e in the median, and by about 0.3 e at most, in perchlorates, where our DFT code's match a calculation with all the electrons."}, "notes": ["Sites are numbered by element in the order of the structure's list, and are given only where an element's atoms differ by 0.05 e or more.", "A Bader charge is not an oxidation state: in a salt it's usually smaller, and in an alloy it also counts how the atoms share the space.", "Our own script averages the atoms' charges, and gives any maximum of the density on a bond between two like atoms of a non-metal or metalloid to those atoms.", "The remaining notes are on the crystal's structure and ground state.", "The gap in r²SCAN is typically 20 to 30% too narrow, by our tests."], "caution": "The crystal's structure or ground state is in some doubt; see the notes after the results.", "structure": {"cell": {"a": 6.995, "b": 10.653, "c": 13.645, "beta": 103.31}, "sites": [["Ba", "4g", 0, 0.1904, 0], ["Ba", "4h", 0, 0.2266, 0.5], ["Ba", "4i", 0.0994, 0, 0.6977], ["Ba", "8j", 0.0628, 0.3282, 0.7665], ["Si", "4i", 0.3443, 0, 0.4293], ["Si", "4i", 0.3541, 0, 0.9276], ["N", "4i", 0.379, 0, 0.0618], ["N", "4i", 0.3931, 0, 0.5666], ["N", "8j", 0.2238, 0.135, 0.3717], ["N", "8j", 0.2461, 0.1365, 0.8676]], "relaxed_in": "r²SCAN", "starting_structure": "a guess, made by putting other elements into another crystal's structure, and relaxing or resizing it with learned potentials"}, "values": {"mean_charges_e": {"Ba": 1.37, "Si": 3.04, "N": -2.16}, "charges_of_unlike_sites_e": {"Ba1": 1.42, "Ba2": 1.36, "Ba3": 1.32, "Ba4": 1.38, "N1": -2.26, "N2": -2.25, "N3": -2.11, "N4": -2.11}, "mean_basin_volumes_Å3": {"Ba": 25.4, "Si": 3.8, "N": 18.8}}, "ground_state": {"method": "r²SCAN", "program": "our DFT code", "energy_above_hull_meV_per_atom": 34, "magnetic_order": "none"}, "notes_on_the_results": {"notes": ["The remaining notes are on the crystal's structure and ground state.", "Another structure of this formula, a measured one (COD 1005021) in space group P2_12_12_1, lies 33 meV per atom below the crystal."]}, "run_times": {"this_property": ["Our DFT code, r²SCAN single point with Bader charges (26 atoms, 108 k-points): 18 s on 16 vCPUs (AMD EPYC)."]}}